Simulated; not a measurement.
{"property": "formation energy and charge levels of a defect in a 2D semiconductor or insulator", "host": "monolayer WS₂ (2H) under 2% biaxial tension", "formula": "WS2", "defect": "an adatom of H", "symbol": "H_ad", "series": ["Adatoms on monolayer WS₂ under 2% biaxial tension, with what is put in changing", "H_ad in monolayer WS₂, with the biaxial strain changing"], "method": "Plane-wave PAW DFT in our DFT code, on a free-standing monolayer that repeats only in its plane, with no symmetry and no vibrations. r²SCAN+rVV10 made 84 rough relaxations in a cell of 48 sites at one k-point, from different sites, remade bonds, random moves and net spins, and from the lowest neutral shapes among 120 relaxations in the learned potential PET-MAD and in another. r²SCAN+rVV10 relaxed the lowest few at each charge in the main cell of 108 sites at Γ, and HSE06, which has no dispersion here, relaxed the lowest few of those, and each charge's shape at the next. r²SCAN+rVV10 also tried HSE06's lowest. rev-vdW-DF2 relaxed only r²SCAN+rVV10's lowest, or failing that HSE06's. Each of these three functionals has its own lattice, which is strained and held. Forces were brought under 0.025 eV/Å. The charges from −2 to +2 were tried. The screened hybrid is a single point on HSE06's structure. It is r²SCAN with a share of exact exchange that follows the sheet's calculated screening, from 6% at short range to 100% at long range. Spin–orbit coupling is only in the values that name it, which are single points with any moment along the normal. Each listed charge's lowest state in the main cell was tested by our DFT code's search for lower electronic states. A charged cell is corrected to a lone defect by our own form of the dielectric-slab correction (after Komsa and others, Phys. Rev. X 4, 031044), with r²SCAN+rVV10's static polarisabilities and the far atoms' potentials.", "lab_check_and_known_error": "This kind missed its lab check for levels, sites and ionisation energies, and passed it for the type of doping. The levels were measured by tunnelling in Mo and W dichalcogenides on substrates, while these sheets are free, and are themselves uncertain by 0.1 to 0.35 eV. With spin–orbit shifts added, HSE06's one-electron levels missed 21 measured depths by 0.30 eV on average (14% of the gap, against a mark of 10%), mostly by being shallower, and ordered 87% of clearly different pairs rightly. Its charge transition levels missed 12 by 0.29 eV (15%), the screened hybrid's by 0.27 (14%), and both ordered only 55% rightly. HSE06 had the measured type of doping in 24 of 26 cases, and the site, shape or spin in 10 of 14, some of them measured on thicker crystals, and two hosts' ionisation energies missed by 3% on average. Before doubtful measurements were set aside those were 25 of 29, 10 of 15 and, for three hosts, 6%. No formation energy was checked against a measurement. In r²SCAN+rVV10, and mostly in Mo and W dichalcogenides, a cell about twice as large moved formation energies and levels by 0.02 eV on average (under 1% of the mean energy or gap), though a shallow carrier's can move by 0.2. In that functional VASP repeated 49 formation energies to 0.02 eV on average (0.7% of their mean size), and 99 levels to under 0.01 eV (0.3% of the gap). In 59 cases from across this kind, a search with three times the starts found an HSE06 state that was over 0.1 eV lower (4% of a typical gap) at 10 of 195 charges, by up to 0.85 eV, though at none in a Mo or W dichalcogenide.", "definitions": "A defect counts as named while its guests stay near their sites and no other atom leaves its own by most of a bond. Other defects of the same atoms, such as swaps, weren't searched in full. Charge transition levels are thermodynamic, between the lowest shapes and spins found at each charge, and include the weakly screened energy of charging a sheet in vacuum. Of the band gaps, only the screened hybrid's and G₀W₀'s have that energy too, so a level just beyond another method's edge (a negative depth) can be inside a free sheet's gap. The screened hybrid's depths can be a few tenths of an eV too large, as its gap is mostly wider than G₀W₀'s and lacks spin–orbit coupling. A substrate or a dielectric would narrow the gap, and make donors and acceptors shallower. A carrier spreads over the cell if its mean weight on the outer half of the atoms is over 60% of that on all. A charge that is only such a carrier isn't counted, and a method that doesn't hold a charge has no value for its levels. A defect that is positive at mid-gap acts as a donor, and one that is negative as an acceptor, while a neutral one may still be a deep trap. There two charges are given where a level lies within 0.1 eV, and a neutral defect's spread carrier counts as given up. The screening length is 2π times the in-plane polarisability. One-electron levels are Kohn–Sham eigenvalues above that method's valence band, aligned by the far atoms with no charge correction. They're among the ten bands on either side of the last filled one, less those that spread over the cell. Without spin or spin–orbit coupling each holds two electrons. HSE06's solid reservoirs have r²SCAN+rVV10's cells, which are scaled to its own minimum unless they hold layers, chains or molecules. In a limit that is rich in one of the host's elements, the monolayer sets the other's, and no further compound is considered. A method in which the monolayer is unstable against its elements has no such limits. Heights count from the bent sheet, and nearest atoms are in Å from the defect's middle, with z along the normal. Moments are Hirshfeld's. A small v is a vacancy.", "notes": ["At the charge +2, r²SCAN+rVV10 didn't hold a further hole at the defect.", "At the charge -2, r²SCAN+rVV10 didn't hold a further electron at the defect."], "host_values": {"lattice_constants_Å": {"HSE06": [3.222], "r²SCAN+rVV10": [3.233], "rev-vdW-DF2": [3.237]}, "bonds_in_HSE06_Å": {"W–S": [2.41]}, "band_gap_eV": {"HSE06": 1.87, "screened hybrid": 2.42, "r²SCAN+rVV10": 1.47, "rev-vdW-DF2": 1.45, "r²SCAN+rVV10 with spin–orbit coupling": 1.43}, "valence_band_from_the_vacuum_eV": {"HSE06": -6.02, "screened hybrid": -6.32, "r²SCAN+rVV10": -5.82, "rev-vdW-DF2": -5.87, "r²SCAN+rVV10 with spin–orbit coupling": -5.79}, "static_screening_length_in_r²SCAN+rVV10_Å": 39.2, "formation_energy_eV_per_formula_unit": {"HSE06": -2.7, "r²SCAN+rVV10": -2.51, "rev-vdW-DF2": -2.45}}, "formation_energy_when_neutral_eV": {"from H₂ gas": {"HSE06": 1.86, "r²SCAN+rVV10": 1.82, "rev-vdW-DF2": 1.84}}, "energy_released_as_the_free_neutral_atom_joins_the_sheet_eV": {"HSE06": 0.41, "r²SCAN+rVV10": 0.52, "rev-vdW-DF2": 0.59}, "charge_with_the_Fermi_level_at_mid_gap": {"HSE06": "+1", "screened hybrid": "+1", "r²SCAN+rVV10": "+1", "rev-vdW-DF2": "+1"}, "charges_stable_within_the_gap": {"HSE06": [1, 0], "screened hybrid": [1, 0, -1]}, "charge_transition_levels": [{"transition": "(+1/0)", "caution": "Some of these results are doubtful; see the notes after them.", "from_the_vacuum_eV": {"HSE06": -4.86, "screened hybrid": -4.92, "r²SCAN+rVV10": -4.93, "rev-vdW-DF2": -4.99, "r²SCAN+rVV10 with spin–orbit coupling": -4.93}, "above_the_valence_band_eV": {"HSE06": 1.17, "screened hybrid": 1.4, "r²SCAN+rVV10": 0.89, "rev-vdW-DF2": 0.87, "r²SCAN+rVV10 with spin–orbit coupling": 0.86}, "below_the_conduction_band_eV": {"HSE06": 0.71, "screened hybrid": 1.02, "r²SCAN+rVV10": 0.58, "rev-vdW-DF2": 0.58, "r²SCAN+rVV10 with spin–orbit coupling": 0.57}, "notes_on_the_results": {"caution": ["At the charge +1 the same atoms were 0.2 eV lower as another defect, in r²SCAN+rVV10's rough search, which isn't counted."]}}, {"transition": "(0/-1)", "from_the_vacuum_eV": {"HSE06": -4.06, "screened hybrid": -4.08, "r²SCAN+rVV10": -4.12, "rev-vdW-DF2": -4.32, "r²SCAN+rVV10 with spin–orbit coupling": -4.13}, "above_the_valence_band_eV": {"HSE06": 1.96, "screened hybrid": 2.24, "r²SCAN+rVV10": 1.69, "rev-vdW-DF2": 1.55, "r²SCAN+rVV10 with spin–orbit coupling": 1.66}, "below_the_conduction_band_eV": {"HSE06": -0.09, "screened hybrid": 0.18, "r²SCAN+rVV10": -0.22, "rev-vdW-DF2": -0.1, "r²SCAN+rVV10 with spin–orbit coupling": -0.23}}], "agreement_of_the_methods": "HSE06, r²SCAN+rVV10 and rev-vdW-DF2 agree on the sign of the formation energy from the elements, and span 0.04 eV, or 2% of the largest. HSE06, screened hybrid, r²SCAN+rVV10 and rev-vdW-DF2 agree on its charge at mid-gap. From the vacuum, the 4 functionals' (+1/0) levels span 0.13 eV, or 7% of HSE06's gap. From the vacuum, the 4 functionals' (0/-1) levels span 0.26 eV, or 14% of HSE06's gap.", "states": [{"charge": 1, "method": "HSE06", "net_spin_μB": 0, "structure": "One H lies 1.24 Å beyond the sheet's outer plane of atoms, in line with a site of S along the normal, with 1 S at 1.35 Å.", "Bader_charges_e": ["H +0.10"], "one_electron_levels_in_the_gap_eV": {"HSE06": [], "r²SCAN+rVV10 with spin–orbit coupling": []}, "charge_correction_eV": 0.81, "nearest_atoms": ["H 0.00 0.00 2.79", "S 0.00 0.00 1.43", "W -1.66 0.96 0.02", "W 0.00 -1.92 0.02", "W 1.67 0.96 0.02", "S -1.63 -2.81 1.55", "S -3.25 0.00 1.55", "S -1.62 2.82 1.55", "S 1.63 -2.81 1.55", "S 1.63 2.82 1.55", "S 3.25 0.00 1.55"]}, {"charge": 0, "method": "HSE06", "net_spin_μB": 1, "structure": "One H lies 1.10 Å beyond the sheet's outer plane of atoms, leaning from its nearest atom, with 1 S at 1.39 Å.", "largest_moments_μB": ["W 0.60", "S 0.13", "H 0.09"], "Bader_charges_e": ["H +0.02"], "one_electron_levels_in_the_gap_eV": {"HSE06": ["0.53: up, filled, 54% on W, 37% on S, 10% on H"], "r²SCAN+rVV10 with spin–orbit coupling": ["0.60: filled", "1.40: empty"]}, "nearest_atoms": ["H 0.00 0.00 2.67", "S 0.88 0.51 1.72", "S -2.25 0.58 1.56", "S -0.63 -2.24 1.56", "W -0.62 1.51 0.06", "W 1.00 -1.29 0.06", "S -0.60 3.39 1.57", "S 2.64 -2.22 1.57", "W -2.22 -1.28 0.02"], "next_states_found": [{"higher_by_eV": {"HSE06": 0.19}, "net_spin_μB": 1, "structure": "One H lies 1.22 Å beyond the sheet's outer plane of atoms, in line with a site of S along the normal, with 1 S at 1.35 Å."}]}, {"charge": -1, "method": "HSE06", "net_spin_μB": 0, "structure": "One H lies 1.11 Å beyond the sheet's outer plane of atoms, leaning from its nearest atom, with 1 S at 1.41 Å. Of the host's atoms, these have drawn apart: S–W from 2.41 to 2.91 Å.", "Bader_charges_e": ["H -0.06"], "one_electron_levels_in_the_gap_eV": {"HSE06": ["1.19: filled, 57% on W, 34% on S, 8% on H"], "r²SCAN+rVV10 with spin–orbit coupling": ["1.12 (×2): filled"]}, "charge_correction_eV": 0.75, "nearest_atoms": ["H 0.00 0.00 2.69", "S 0.97 0.56 1.84", "S -2.09 0.67 1.58", "S -0.46 -2.14 1.58", "W -0.43 1.57 0.09", "W 1.15 -1.16 0.09", "W -2.06 -1.19 0.04", "S -0.41 3.49 1.57", "S 2.82 -2.10 1.57"]}], "lowest_neutral_shapes_of_the_search": [{"method": "r²SCAN+rVV10, roughly, in the small cell", "above_the_lowest_eV": 0.0, "net_spin_μB": 1, "structure": "One H lies 1.11 Å beyond the sheet's outer plane of atoms, leaning from its nearest atom, with 1 S at 1.40 Å."}, {"method": "r²SCAN+rVV10, roughly, in the small cell", "above_the_lowest_eV": 0.27, "net_spin_μB": 1, "structure": "One H lies 1.21 Å beyond the sheet's outer plane of atoms, in line with a site of S along the normal, with 1 S at 1.36 Å."}, {"method": "r²SCAN+rVV10, roughly, in the small cell", "above_the_lowest_eV": 0.58, "net_spin_μB": 1, "structure": "One H lies 0.25 Å beyond the sheet's outer plane of atoms, in line with a site of W along the normal, with 1 W at 1.69 Å."}], "run_times": ["r²SCAN+rVV10 single point in our DFT code (48 atoms): 14 s on 4 vCPUs (AMD EPYC).", "r²SCAN+rVV10 rough relaxations of the search, up to eight in turn, in our DFT code, 15 runs (49 atoms): 179 to 11,006 s each on 4 vCPUs (AMD EPYC, Intel Xeon).", "relaxations with a learned potential, and not DFT (49 atoms): 11 s on one shared H100.", "relaxations with the learned potential PET-MAD, and not DFT (49 atoms): 154 s on 16 vCPUs (AMD EPYC).", "r²SCAN+rVV10 single point in our DFT code, 5 runs (108 to 109 atoms): 54 to 159 s each on 16 vCPUs (AMD EPYC, Intel Xeon).", "r²SCAN+rVV10 relaxation in our DFT code, 10 runs (109 atoms): 50 to 470 s each on 16 vCPUs (AMD EPYC, Intel Xeon).", "HSE06 single point in our DFT code (108 atoms): 10 s on one H200.", "HSE06 relaxation in our DFT code, 7 runs (109 atoms): 14 to 33 s each on one H100.", "HSE06 search for a lower electronic state in our DFT code, 3 runs (109 atoms): 38 to 50 s each on one H100.", "r²SCAN+rVV10 search for a lower electronic state in our DFT code, 3 runs (109 atoms): 375 to 503 s each on 16 vCPUs (AMD EPYC, AMD EPYC 9755, Intel Xeon).", "screened hybrid single point in our DFT code (108 atoms): 886 s on 16 vCPUs (AMD EPYC 9755).", "screened hybrid single point with a search for a lower electronic state in our DFT code, 3 runs (109 atoms): 41 to 94 s each on one H100.", "rev-vdW-DF2 single point in our DFT code (108 atoms): 44 s on 16 vCPUs (Intel Xeon).", "rev-vdW-DF2 relaxation with a search for a lower electronic state in our DFT code, 3 runs (109 atoms): 180 to 618 s each on 16 vCPUs (Intel Xeon).", "r²SCAN+rVV10 spin–orbit single point in our DFT code (108 atoms): 17 s on one H100.", "r²SCAN+rVV10 spin–orbit single point with a search for a lower electronic state in our DFT code, 3 runs (109 atoms): 19 to 35 s each on one H100."]}